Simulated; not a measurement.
{"formula": "SrBiMn2O6", "space_group": "Cm", "property": "orbital make-up of the electronic states", "method": {"name": "r²SCAN+U (U = 1.7 eV on Mn), with Löwdin's projections of the states", "program": "our DFT code", "known_error": "In our tests on eleven compounds of Cr to Ni, VASP's U, which acts on other orbitals than our DFT code's, gave the d states 1 to 9 points more of the valence edge, in one made the lowest empty state another band's, and moved the d states' centre up by up to 0.4 eV and the anion's p down by up to 0.6 in the five where those were compared, while another choice of orbitals often changes a share by 10 to 60% of itself."}, "notes": ["Our DFT code projects the states on free atoms' orbitals, made orthogonal by Löwdin's method, and our own script averages over energy, so counts and shares are approximate.", "A shell's centre is the mean energy of the middle 80% of its filled states, over all its element's atoms, and its marks are the means around their 10% and 90% points. Its count includes its share of the bonds, so a formally empty shell has one too.", "What a shell has below the lowest energy that is counted, as in the 2s bands of N, O and F, is left out, so its count can be short.", "Energies are from the Fermi level, and states are counted down to −12 eV, or −17 for Bi 6s. A shell may have gaps between its marks, so its centre is a mean and needn't be a level. Weight in a distant band can pull a mark far out, and the centre too.", "The U lowers the filled states of the shell that it acts on and raises the empty ones, so these figures depend on its size.", "Densities of states are of both spins, and are converged to about 5%, except beside narrow peaks and in dips. Those at the Fermi level are averaged over about 0.1 eV, so beside a steep edge they take in its tail.", "The rest of the states lies in shells that aren't named, such as most elements' outer s, or in no orbital, as between the atoms. Most metals' empty p shells aren't projected on, so their neighbours' counts and shares take in part of that weight.", "The empty d shell of Sr is projected on for the shares, and not for the counts.", "The d shell of Sr is wide enough to take in part of the neighbours' states, so its weight at the Fermi level can be too high.", "These states are calculated without spin–orbit coupling, which would split Bi 6p.", "The remaining notes are on the crystal's structure and ground state.", "r²SCAN+U can choose the wrong magnetic order, or give one to a crystal that really has none."], "caution": "The crystal's structure or ground state is in some doubt; see the notes after the results.", "values": {"filled_shells": {"Bi 6s": {"electrons_per_atom": 1.8, "centre_eV": -9.29, "lower_mark_eV": -10.5, "upper_mark_eV": -2.4}, "Bi 6p": {"electrons_per_atom": 1.3, "centre_eV": -4.31, "lower_mark_eV": -6.3, "upper_mark_eV": -2.0}, "Mn 3d": {"electrons_per_atom": 4.9, "centre_eV": -4.4, "lower_mark_eV": -6.3, "upper_mark_eV": -1.5}, "O 2p": {"electrons_per_atom": 5.1, "centre_eV": -3.47, "lower_mark_eV": -6.1, "upper_mark_eV": -1.5}}, "states_at_the_fermi_level_per_eV_per_atom": 0.11, "mean_states_per_eV_per_atom_in_ranges_from_the_fermi_level": {"−1.5 to 0 eV": 0.23, "−0.3 to 0 eV": 0.13, "0 to 0.3 eV": 0.097, "0 to 1.5 eV": 0.093}, "shares_at_the_fermi_level_percent": {"Mn 3d": 53, "O 2p": 37, "the rest": 8}, "states_at_the_fermi_level_per_eV_per_atom_of_its_element": {"Sr 4d": 0.003, "Bi 6s": 0.004, "Bi 6p": 0.005, "Mn 3d": 0.3, "O 2p": 0.07}}, "structure": {"cell": {"a": 7.755, "b": 7.715, "c": 5.49, "beta": 134.46}, "sites": [["Sr", "2a", 0, 0, 0], ["Bi", "2a", 0.4357, 0, 0.9472], ["Mn", "4b", 0.0085, 0.2541, 0.5044], ["O", "2a", 0.0188, 0, 0.5384], ["O", "2a", 0.542, 0, 0.4998], ["O", "4b", 0.273, 0.2166, 0.5249], ["O", "4b", 0.2745, 0.2392, 0.0101]], "relaxed_in": "r²SCAN+U (U = 1.7 eV on Mn)", "starting_structure": "a calculated one from the Materials Project"}, "ground_state": {"method": "r²SCAN+U", "program": "our DFT code", "energy_above_hull_meV_per_atom": 10, "magnetic_order": "ferromagnetic"}, "notes_on_the_results": {"notes": ["Within 1.5 eV of the Fermi level the density of states, per eV and atom and averaged over about 0.1 eV, is highest (1.07) at the lower end of that range. Within 1.5 eV of the Fermi level it is lowest (0.074) at −0.75 eV.", "The remaining notes are on the crystal's structure and ground state.", "The crystal's relaxation began in space group P1 with 20 atoms in the primitive cell, and ended within 0.03 Å of the higher symmetry of space group Cm.", "The electrons with a U may settle in several states, and this is the lowest that a search found in this cell.", "The crystal comes out as a metal with its U, which suits insulators: a U favours moments, and an order of charges or orbitals that would open a gap can be missed."]}, "run_times": {"this_property": ["Our DFT code, r²SCAN+U single point with density of states, 2 runs (20 atoms, 256 k-points, 1,680-point k-mesh for the density of states, spin-polarised): 6.3 to 17 min each on 16 vCPUs.", "Of these, the runs added for the analysis of the shells (methods run: r²SCAN+U) used 1.7 vCPU-hours.", "Of these, the runs added for the analysis of the Fermi level (methods run: r²SCAN+U) used 4.6 vCPU-hours.", "A calculation may also rest on runs that weren't added for it."]}}